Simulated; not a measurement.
{"case": "Ga in place of Ge at the interface of GeO₂ on Ge(111)", "method": "The results below are calculated by density functional theory, and not measured. Each follows the name of its functional. The learned potential PET-MAD relaxed 281 starting structures. From its lowest and displacements of the best, r²SCAN in our DFT code (PAW, 500 eV, Gaussian smearing of 0.1 eV) relaxed 38 to 0.02 eV/Å on a shifted 3×3 k-mesh, and gave the listed sites' values on 6×6. The slab has a dipole correction. Its two ends are held, at the distance that PET-MAD's relaxation or else the clean cell gave, unless r²SCAN's stress across it was over 0.3 GPa and so reset that. HSE06, also in our DFT code, ran on the whole cell at r²SCAN's structures. Its value is its difference from r²SCAN on 3×3, added to r²SCAN's. Taking that on 2×2 instead moves the energies and shifts that are given by up to 0.03 eV. A site has spin only where a moment is given. Nothing has spin–orbit coupling.", "check_against_measurements": "This method failed its check against measurements: at Si/SiO₂, r²SCAN missed six segregation energies from silicon's interior by 0.46 eV (root mean square), binding all five donors and acceptors 0.4 to 0.5 eV too weakly, and HSE06 did no better. Four energies that involve the oxide's interior put the dopant 2.5 to 4.6 eV too high there, and five potential steps missed measured changes in the band offset, mostly at unknown densities of dopant, by 1.06 eV, against 0.64 eV for guessing no change. No measurement tested the offsets themselves, which site is lowest, or any interface but SiO₂ on Si and on SiC.", "numerical_checks": "In 13 cases at insulators, r²SCAN single points in VASP came within 0.06 eV of our DFT code's for one segregation energy each and any shift, and a finer k-mesh moved those by up to 0.03 eV. A longer search found one lower site for that energy, of N by 0.18 eV, and a form of Se in Si that only a dense sheet can take.", "limits": "This is one ordered interface at 0 K, with one dopant atom in each cell. It has no steps, dislocations, vacancies, clusters or second phases, which can dominate a real sample, and nothing tests whether so much of the dopant would dissolve.", "interface": "Calculated figures here are r²SCAN's, unless another method is named. The slab has 31 Å of Ge(111), at r²SCAN's lattice constant (a = 5.676 Å), under 16 Å of GeO₂. The oxide is one small network of GeO₄ tetrahedra, of about 3.8 g/cm³ on average, which stands in for the glass but repeats with the cell. The middle of its widest cage is about 2.7 Å from the nearest atom. No bond dangles, and hydrogen closes both outer faces. The cell has four Ge atoms that bond both to O and to the semiconductor, with which they are counted. They lie in one plane, and each has one O neighbour. It is from 96 networks that were annealed by switching bonds under a model of springs. Of the denser ones, the learned potential PET-MAD picked and annealed four of low energy, and r²SCAN's energies chose among those. A real interface has many local structures, and this is only one. It was relaxed in r²SCAN with its top free, and its outer atoms at both ends are held from then on. Two dozen coolings of 3 ps with PET-MAD, which began at 700 to 1900 K, all returned to it.", "definitions": "The segregation energy is that of the cell with Ga on the lowest site found at the interface, less that with it on the lowest found in one side's interior, both in place of Ge. It is negative where the dopant prefers the interface, which reaches from about 4.4 Å under the boundary to 4.0 Å over it. The boundary is the height at which Ge, below, meets GeO₂. The energies in sites count from that lowest site at the interface. Every cell is neutral and has one dopant, so in an interior too the dopants form a sheet. Its carriers can pass to the other side, 1 to 2 nm away, so that reference isn't a bulk crystal's at a set Fermi level. The shift, or potential step, is the rise that the dopant gives to the bands of GeO₂ against those of Ge, from the electrostatic potential at each side's deep atoms. Ga was also tried in place of O or as an interstitial, with DFT only where the potential put that near the lowest. Sites that replace different atoms are compared at the chemical potentials that the crystals Ge and GeO₂ set, which is the oxygen-poor limit, with silica or germania in the quartz form.", "warnings": ["There is no value at a lower density, so how far the results are from a lone dopant's is untested.", "Some of these results are doubtful; see the notes after them."], "dopant_density_in_1e14_per_cm2": 1.79, "segregation_energy_eV": {"from the interior of Ge": {"r2SCAN": -0.22, "HSE06": -0.22}, "from the interior of GeO₂": {"r2SCAN": null, "HSE06": null}}, "potential_step_eV": {"r2SCAN": 0.44, "HSE06": 0.45}, "lowest_site_at_the_interface": {"relaxed_in": "r2SCAN", "place": "the first atomic layer of Ge", "sort": "in place of Ge", "height_over_the_boundary_A": -0.7, "neighbours": "1 O at 1.81 Å and 3 Ge at 2.45 to 2.49 Å", "replaces_atom": 2}, "partition_energy_eV": {"inside GeO₂ less inside Ge": {"r2SCAN": null, "HSE06": null}}, "sites": [{"relaxed_in": "r2SCAN", "place": "the interior of Ge", "sort": "in place of Ge", "height_over_the_boundary_A": -14.7, "neighbours": "4 Ge at 2.42 to 2.43 Å", "replaces_atom": 38, "counts_as_the_interface": false, "energy_eV": {"r2SCAN": 0.22, "HSE06": 0.22}}, {"relaxed_in": "r2SCAN", "place": "the sixth atomic layer of Ge", "sort": "in place of Ge", "height_over_the_boundary_A": -8.2, "neighbours": "4 Ge at 2.42 to 2.45 Å", "replaces_atom": 23, "counts_as_the_interface": false, "energy_eV": {"r2SCAN": 0.19}, "raises_the_upper_ends_levels_against_the_lowers_by_eV": {"r2SCAN": 0.13}}, {"relaxed_in": "r2SCAN", "place": "the third atomic layer of Ge", "sort": "in place of Ge", "height_over_the_boundary_A": -3.9, "neighbours": "4 Ge at 2.45 to 2.49 Å", "replaces_atom": 12, "counts_as_the_interface": true, "energy_eV": {"r2SCAN": 0.11}, "potential_step_eV": {"r2SCAN": 0.27}}, {"relaxed_in": "r2SCAN", "place": "the first atomic layer of Ge", "sort": "in place of Ge", "height_over_the_boundary_A": -0.8, "neighbours": "1 O at 1.79 Å and 3 Ge at 2.44 to 2.45 Å", "replaces_atom": 3, "counts_as_the_interface": true, "energy_eV": {"r2SCAN": 0.1}, "potential_step_eV": {"r2SCAN": 0.53}}, {"relaxed_in": "r2SCAN", "place": "the first atomic layer of Ge", "sort": "in place of Ge", "height_over_the_boundary_A": -0.7, "neighbours": "1 O at 1.81 Å and 3 Ge at 2.44 to 2.48 Å", "replaces_atom": 1, "counts_as_the_interface": true, "energy_eV": {"r2SCAN": 0.03, "HSE06": 0.02}, "potential_step_eV": {"r2SCAN": 0.5, "HSE06": 0.5}}, {"relaxed_in": "r2SCAN", "place": "the first atomic layer of Ge", "sort": "in place of Ge", "height_over_the_boundary_A": -0.7, "neighbours": "1 O at 1.81 Å and 3 Ge at 2.45 to 2.49 Å", "replaces_atom": 2, "counts_as_the_interface": true, "energy_eV": {"r2SCAN": 0.0, "HSE06": 0.0}, "potential_step_eV": {"r2SCAN": 0.44, "HSE06": 0.45}}, {"relaxed_in": "r2SCAN", "place": "the interior of GeO₂", "sort": "in place of Ge", "height_over_the_boundary_A": 6.7, "neighbours": "4 O at 1.82 to 1.85 Å", "replaces_atom": 97, "moment_muB": {"r2SCAN": 0.5}, "counts_as_the_interface": false, "energy_eV": {"r2SCAN": 1.46}, "raises_the_upper_ends_levels_against_the_lowers_by_eV": {"r2SCAN": 2.51}}, {"relaxed_in": "r2SCAN", "place": "the interior of GeO₂", "sort": "in place of Ge", "height_over_the_boundary_A": 6.8, "neighbours": "4 O at 1.81 to 1.84 Å", "replaces_atom": 90, "moment_muB": {"r2SCAN": 0.5}, "counts_as_the_interface": false, "energy_eV": {"r2SCAN": 1.47}, "raises_the_upper_ends_levels_against_the_lowers_by_eV": {"r2SCAN": 2.35}}], "change_in_an_electrons_potential_energy": {"about": "In r²SCAN, with the dopant on that lowest site: the median over the other atoms in slices of 4 Å, against the deep atoms of Ge.", "height_over_the_boundary_A": [-31, -26, -22, -18, -14, -10, -6, -2, 2, 6, 10, 14], "eV": [-0.01, -0.01, 0.0, 0.02, 0.04, 0.08, 0.13, 0.27, 0.42, 0.44, 0.45, 0.44]}, "why_null": ["For r²SCAN's segregation energy from GeO₂, HSE06's segregation energy from GeO₂, r²SCAN's partition energy and HSE06's partition energy: inside GeO₂ the dopant trades charge with Ge, so that its energy there is largely that of charging the slab, and depends on its depth."], "structures": {"about": "Cartesian positions in Å, both relaxed in r²SCAN. The doped one has the lowest site at the interface, and began from PET-MAD's relaxed structure. Atoms count from 1.", "cell": [[8.0271, 0.0, 0.0], [-4.0135, 6.9517, 0.0], [0.0, 0.0, 63.1254]], "boundary_z": 39.14, "held_atoms": [73, 74, 75, 76, 77, 78, 79, 80, 81, 82, 83, 84, 92, 93, 99, 102, 104, 105, 106, 107, 124, 128, 132, 133, 143], "clean": ["Ge 3.989 6.809 38.329", "Ge 2.090 3.578 38.318", "Ge -1.984 3.490 38.192", "Ge 0.018 6.885 38.303", "Ge 0.041 4.616 37.440", "Ge 4.060 4.595 37.314", "Ge 6.041 1.121 37.573", "Ge 1.992 1.168 37.739", "Ge 0.032 4.603 35.006", "Ge 4.028 4.623 34.913", "Ge 6.031 1.146 35.096", "Ge 2.008 1.149 35.202", "Ge 4.006 2.269 34.249", "Ge 2.009 5.803 34.192", "Ge -1.971 5.813 34.237", "Ge 0.023 2.275 34.252", "Ge 4.017 2.280 31.787", "Ge 2.015 5.793 31.746", "Ge -1.982 5.802 31.778", "Ge 0.021 2.286 31.792", "Ge 4.031 6.937 30.941", "Ge 2.018 3.460 30.967", "Ge 6.032 3.462 30.998", "Ge 0.011 6.940 30.919", "Ge 4.028 6.940 28.489", "Ge 2.018 3.461 28.506", "Ge 6.032 3.463 28.527", "Ge 0.010 6.941 28.473", "Ge 0.008 4.617 27.683", "Ge 4.026 4.619 27.686", "Ge 6.033 1.154 27.678", "Ge 2.015 1.152 27.667", "Ge 0.008 4.620 25.224", "Ge 4.025 4.621 25.227", "Ge 6.031 1.153 25.221", "Ge 2.015 1.151 25.213", "Ge 4.022 2.309 24.398", "Ge 2.015 5.784 24.410", "Ge -1.999 5.783 24.403", "Ge 0.007 2.309 24.393", "Ge 4.021 2.310 21.941", "Ge 2.014 5.785 21.949", "Ge -2.000 5.784 21.945", "Ge 0.006 2.310 21.938", "Ge 4.019 6.944 21.124", "Ge 2.013 3.470 21.123", "Ge 6.025 3.470 21.120", "Ge 0.006 6.944 21.125", "Ge 4.018 6.945 18.666", "Ge 2.012 3.471 18.665", "Ge 6.024 3.471 18.663", "Ge 0.005 6.946 18.667", "Ge 0.003 4.630 17.845", "Ge 4.016 4.630 17.844", "Ge 6.023 1.154 17.846", "Ge 2.010 1.154 17.847", "Ge 0.002 4.631 15.387", "Ge 4.016 4.631 15.387", "Ge 6.023 1.155 15.388", "Ge 2.009 1.155 15.389", "Ge 4.014 2.315 14.568", "Ge 2.008 5.791 14.567", "Ge -2.006 5.791 14.568", "Ge 0.001 2.315 14.569", "Ge 4.014 2.316 12.113", "Ge 2.007 5.792 12.112", "Ge -2.006 5.792 12.112", "Ge 0.001 2.316 12.113", "Ge 4.013 6.951 11.293", "Ge 2.006 3.475 11.294", "Ge 6.019 3.475 11.294", "Ge -0.001 6.951 11.293", "Ge 0.000 0.000 8.849", "Ge 2.007 3.476 8.849", "Ge -2.007 3.476 8.849", "Ge 4.014 0.000 8.849", "Ge 0.000 4.634 8.030", "Ge 4.014 4.634 8.030", "Ge 6.020 1.159 8.030", "Ge 2.007 1.159 8.030", "H 0.000 4.634 6.500", "H 4.014 4.634 6.500", "H 6.020 1.159 6.500", "H 2.007 1.159 6.500", "Ge 0.819 3.302 46.468", "Ge -0.225 0.699 51.177", "Ge 3.051 5.190 41.016", "Ge -2.740 5.657 49.113", "Ge 4.597 0.037 41.580", "Ge 4.655 5.844 46.004", "Ge 6.588 1.130 46.035", "Ge 0.219 2.417 53.758", "Ge 4.401 0.467 53.675", "Ge -0.199 2.610 43.571", "Ge 4.804 0.838 50.462", "Ge 5.526 3.372 41.502", "Ge 3.877 2.659 45.828", "Ge 3.012 3.385 50.022", "Ge 3.092 3.035 55.090", "Ge 2.286 0.831 43.646", "Ge 3.731 4.866 52.711", "Ge -1.474 4.986 54.065", "Ge 0.360 4.909 49.068", "H 1.716 6.843 54.083", "H 3.394 3.187 56.564", "H -2.091 4.352 55.297", "H -0.978 1.735 54.388", "O 2.319 3.895 40.071", "O -2.572 5.091 52.698", "O 0.729 1.682 52.252", "O 3.884 4.625 49.150", "O 1.149 6.408 49.457", "O -0.789 6.742 42.628", "O 0.906 0.185 49.966", "O 1.033 1.671 42.746", "O 4.045 0.384 51.962", "O 5.051 1.705 41.415", "O 0.356 4.739 47.329", "O -0.219 1.980 46.969", "O 1.894 5.946 42.100", "O -1.057 3.610 42.450", "O 4.984 1.532 46.607", "O 1.298 3.554 49.700", "O 4.349 2.134 54.256", "O 3.399 2.016 44.284", "O 6.382 1.605 50.666", "O 2.485 2.900 46.859", "O 1.523 2.299 54.918", "O 4.719 4.168 45.519", "O -2.551 6.874 44.873", "O 3.276 3.492 51.751", "O 3.129 4.636 54.335", "O -0.948 6.601 54.472", "O 4.247 4.433 42.058", "O -2.077 3.918 39.911", "O 6.633 1.586 44.342", "O -1.274 4.900 49.711", "O 3.750 6.506 40.081", "O 3.683 1.842 49.569", "O 0.090 6.415 40.017", "O 0.609 3.620 44.761", "O 3.026 6.309 52.032", "O -0.063 4.128 53.464", "O 2.983 6.380 46.181", "O -2.445 6.084 47.457"], "doped": ["Ge 4.019 6.809 38.300", "Ga 2.087 3.585 38.452", "Ge -1.983 3.530 38.170", "Ge 0.023 6.882 38.290", "Ge 0.085 4.601 37.435", "Ge 4.018 4.578 37.312", "Ge 6.054 1.138 37.549", "Ge 2.007 1.209 37.712", "Ge 0.032 4.628 35.013", "Ge 4.040 4.644 34.923", "Ge 6.038 1.167 35.080", "Ge 2.018 1.166 35.198", "Ge 4.012 2.289 34.228", "Ge 2.018 5.818 34.179", "Ge -1.961 5.835 34.214", "Ge 0.035 2.298 34.236", "Ge 4.026 2.298 31.769", "Ge 2.023 5.807 31.733", "Ge -1.974 5.815 31.758", "Ge 0.030 2.304 31.777", "Ge 4.040 6.953 30.923", "Ge 2.028 3.475 30.946", "Ge 6.042 3.476 30.974", "Ge 0.021 6.955 30.901", "Ge 4.036 6.953 28.470", "Ge 2.027 3.474 28.486", "Ge 6.040 3.475 28.505", "Ge 0.020 6.953 28.454", "Ge 0.017 4.629 27.662", "Ge 4.035 4.631 27.666", "Ge 6.043 1.165 27.657", "Ge 2.025 1.163 27.648", "Ge 0.015 4.630 25.203", "Ge 4.032 4.632 25.206", "Ge 6.039 1.163 25.199", "Ge 2.023 1.161 25.193", "Ge 4.030 2.318 24.377", "Ge 2.023 5.793 24.387", "Ge -1.991 5.792 24.381", "Ge 0.016 2.318 24.372", "Ge 4.028 2.318 21.920", "Ge 2.021 5.793 21.928", "Ge -1.993 5.792 21.923", "Ge 0.013 2.318 21.917", "Ge 4.026 6.951 21.102", "Ge 2.020 3.477 21.101", "Ge 6.033 3.477 21.099", "Ge 0.013 6.951 21.103", "Ge 4.023 6.951 18.644", "Ge 2.017 3.477 18.643", "Ge 6.030 3.476 18.642", "Ge 0.010 6.951 18.645", "Ge 0.009 4.635 17.823", "Ge 4.022 4.635 17.822", "Ge 6.029 1.159 17.823", "Ge 2.016 1.159 17.825", "Ge 0.007 4.635 15.366", "Ge 4.020 4.635 15.365", "Ge 6.027 1.159 15.366", "Ge 2.013 1.159 15.367", "Ge 4.019 2.318 14.546", "Ge 2.012 5.794 14.545", "Ge -2.001 5.794 14.546", "Ge 0.005 2.318 14.546", "Ge 4.017 2.317 12.091", "Ge 2.010 5.793 12.090", "Ge -2.004 5.794 12.091", "Ge 0.003 2.317 12.091", "Ge 4.015 6.953 11.272", "Ge 2.009 3.477 11.272", "Ge 6.022 3.477 11.272", "Ge 0.002 6.953 11.272", "Ge 0.000 0.000 8.828", "Ge 2.007 3.476 8.828", "Ge -2.007 3.476 8.828", "Ge 4.014 0.000 8.828", "Ge 0.000 4.634 8.009", "Ge 4.014 4.634 8.009", "Ge 6.020 1.159 8.009", "Ge 2.007 1.159 8.009", "H 0.000 4.634 6.479", "H 4.014 4.634 6.479", "H 6.020 1.159 6.479", "H 2.007 1.159 6.479", "Ge 0.832 3.325 46.446", "Ge -0.225 0.702 51.177", "Ge 3.102 5.308 41.053", "Ge -2.741 5.665 49.105", "Ge 4.625 0.140 41.575", "Ge 4.670 5.867 45.987", "Ge 6.598 1.156 46.006", "Ge 0.219 2.417 53.758", "Ge 4.401 0.467 53.675", "Ge -0.179 2.632 43.547", "Ge 4.804 0.842 50.461", "Ge 5.539 3.466 41.494", "Ge 3.889 2.683 45.809", "Ge 3.013 3.391 50.016", "Ge 3.092 3.035 55.090", "Ge 2.306 0.848 43.632", "Ge 3.730 4.867 52.711", "Ge -1.474 4.986 54.065", "Ge 0.362 4.916 49.056", "H 1.716 6.843 54.083", "H 3.394 3.187 56.564", "H -2.091 4.352 55.297", "H -0.978 1.735 54.388", "O 2.359 3.995 40.198", "O -2.572 5.089 52.698", "O 0.730 1.684 52.252", "O 3.884 4.632 49.145", "O 1.149 6.414 49.453", "O -0.758 6.773 42.610", "O 0.908 0.188 49.967", "O 1.040 1.669 42.734", "O 4.045 0.387 51.961", "O 4.920 1.845 41.401", "O 0.363 4.755 47.315", "O -0.204 1.999 46.939", "O 1.983 6.152 42.119", "O -1.006 3.622 42.397", "O 4.994 1.550 46.583", "O 1.300 3.560 49.686", "O 4.349 2.134 54.256", "O 3.403 2.053 44.263", "O 6.383 1.608 50.665", "O 2.498 2.927 46.842", "O 1.523 2.299 54.918", "O 4.736 4.190 45.506", "O -2.504 6.886 44.870", "O 3.272 3.497 51.746", "O 3.129 4.636 54.335", "O -0.948 6.601 54.472", "O 4.359 4.620 42.080", "O -2.062 3.966 39.881", "O 6.631 1.634 44.318", "O -1.274 4.903 49.695", "O 3.796 6.593 40.052", "O 3.685 1.847 49.566", "O 0.152 6.480 40.010", "O 0.627 3.644 44.737", "O 3.027 6.312 52.034", "O -0.063 4.128 53.464", "O 2.996 6.406 46.138", "O -2.451 6.106 47.454"]}, "notes_on_the_results": {"warnings": ["The doped cell has a partly filled band. So its step includes the band bending in Ge by any carriers that balance the dopant's charge, and isn't a change in the band offset."]}, "run_times": ["r²SCAN relaxation in our DFT code, 20 runs (145 atoms): 273 to 836 s each on 16 vCPUs (AMD EPYC).", "search of the dopant's sites with the learned potential PET-MAD (145 atoms): 381 s on 16 vCPUs (Intel Xeon).", "r²SCAN relaxation in our DFT code, 22 runs (145 to 146 atoms): 371 to 1,131 s each on 32 vCPUs (AMD EPYC).", "r²SCAN single point in our DFT code, 12 runs (2 to 145 atoms): 6 to 429 s each on 16 vCPUs (AMD EPYC).", "r²SCAN single point in our DFT code, 7 runs (145 atoms): 308 to 442 s each on 32 vCPUs (AMD EPYC).", "run in our DFT code that needed a larger machine, 2 runs (145 atoms): 933 to 1,291 s each on 60 vCPUs (Intel Xeon).", "r²SCAN single point in our DFT code, 2 runs (145 atoms): 1,226 to 1,360 s each on 60 vCPUs (Intel Xeon).", "HSE06 single point in our DFT code, 4 runs (145 atoms): 194 to 308 s each on 60 vCPUs (AMD EPYC, Intel Xeon).", "HSE06 single point in our DFT code, 4 runs (145 atoms): 130 to 138 s each on 32 vCPUs (AMD EPYC).", "r²SCAN band edges of a bulk crystal in our DFT code, 2 runs (2 atoms): 4 to 6 s each on 16 vCPUs (AMD EPYC).", "HSE06 band edges of a bulk crystal in our DFT code (2 atoms): 6 s on 16 vCPUs (AMD EPYC)."]}